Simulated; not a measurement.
{"material": "amorphous SiO₂/largely crystalline HfO₂ with an oxide layer of 75% Pa and 25% Nb", "family": "dipole layers between amorphous silica and largely crystalline hafnia", "design": {"dopant": "Nb", "codopant": "Pa", "share": 75}, "added_cations_1e14_per_cm2": {"Nb": 1.81, "Pa": 5.44}, "method": "Learned potentials made this structure. NEP89 quenched the two films, and PET-MAD relaxed them, and then, with every mass set to 25 u, melted the middle of the stack at 5000 K, held it at 3200 K for 4.5 ps, cooled it to 1400 K in 9 ps and then to 100 K, and relaxed it. r²SCAN at 500 eV (PAW, Γ point, dipole correction) then relaxed it for up to 12 steps, towards 0.12 eV/Å. Atoms tagged 0 stayed where the potentials put them, and those tagged 2 moved as one body. The undoped stacks' and crystalline oxides' values were calculated beforehand in the DFT code, with the same PAW files. A threshold shift is the vacuum step of a blank, which is the same stack with a layer of HfO₂, less this stack's.", "check_against_measurements": "This method missed its check: for six elements, differences between mean shifts were 0.32 V off, where 0.25 was allowed and predicting no change gives 0.44. That supports a large change's direction, and not its size. The other quantities are unchecked. No measured shift was compared for Nb. No measured shift was compared for Pa.", "limits": "There is no silicon channel, gate metal or fixed charge, and the layer was put at the interface by hand. The potentials have no explicit long-range electrostatics. PET-MAD's energies favour large dipoles more than r²SCAN's do, so it probably exaggerates differences between layers. The slab's free faces can set its gap. The melt's height is fixed by an assumed volume for each oxide, which the added thickness mostly repeats.", "note": "This is one small glass. Its step scatters from glass to glass by 0.6 to 1.2 V, depending on the layer, so only the mean of many is a prediction. A state's shares are as the DFT code divides it among the atoms, and another division would give other shares.", "zero_of_the_shifts": "The blank only adds HfO₂ to HfO₂, which should shift nothing, yet its vacuum step lies 0.26 ± 0.05 V from that of the stack with no layer, for an unknown cause. So the zero of these shifts is unsure by about that much, and those from the blank were mostly more negative than the measured ones. This layer's mean shift is negative from the blank and positive from the stack with no layer, so the calculation doesn't show which way it moves a threshold.", "threshold_shift_of_all_cells_V": {"mean": -0.155, "standard_error": 0.06, "cells": 128, "mean_from_the_stack_with_no_layer": 0.11}, "r2SCAN": {"vacuum_step_hafnia_less_silica_eV": -1.057, "slab_gap_eV": 2.927, "highest_filled_state_shares": {"O": 0.95, "Si": 0.0, "Hf": 0.04, "Pa": 0.0, "Nb": 0.0}, "lowest_empty_state_shares": {"O": 0.14, "Si": 0.0, "Hf": 0.01, "Pa": 0.81, "Nb": 0.04}, "threshold_shift_V": -0.045, "largest_force_left_eV_per_angstrom": 0.093, "dopants": {"Nb": {"effective_coordination_number": 5.12, "oxygen_bond_angstrom": 1.956, "share_of_its_oxygens_on_Si": 0.36, "share_of_its_oxygens_on_Hf": 0.45}, "Pa": {"effective_coordination_number": 5.71, "oxygen_bond_angstrom": 2.205, "share_of_its_oxygens_on_Si": 0.27, "share_of_its_oxygens_on_Hf": 0.5}}, "Si_O_Si_bridges": 41, "oxygens_on_one_Si": 14, "O_O_bonds": 0}, "structure_from_the_learned_potentials": {"cell_angstrom": [10.5, 10.5, 29.0], "elements": "O Si O Si O O Si Si O Si O Si O O O O Si O O O O Si Si O O O Si O O O O O Si O O O O Si O O O O Si O O Si Si Si O O O Si O O Si O O O O O O Si Si O O O O O Si Si Si Si O O O O O Hf O Hf O Hf O O O O Hf O O O Hf O O O Hf Hf O O O O O Hf O O O Hf O O O O O Hf Hf Hf Hf Hf Hf O O Hf O O O O Hf Hf O Hf O O Hf O Hf O O O O Hf Hf Hf O O O O O O O Pa O O Pa O Nb O Nb O Pa O O O Pa O O O O O O O O Pa Pa O", "tags": "1100011110000011101010000110011010101000100101000000110010011111111111001212111211112212122112111112212212221221121221222122121222221111221212111111111111111111111111111111", "positions_angstrom": [[2.939, 10.497, 15.877], [8.474, 2.03, 10.346], [5.775, 4.204, 5.31], [0.482, 7.724, 5.953], [7.397, 4.171, 7.32], [2.951, 3.47, 9.628], [5.438, 0.001, 10.54], [0.453, 9.639, 14.561], [9.032, 3.442, 10.916], [7.151, 4.893, 5.873], [1.87, 5.605, 8.188], [2.647, 4.184, 8.199], [4.549, 8.046, 6.211], [10.038, 4.964, 7.184], [7.198, 2.502, 9.414], [7.502, 5.293, 9.765], [6.42, 6.472, 9.56], [0.224, 9.252, 5.408], [7.414, 7.776, 9.634], [6.677, 8.81, 7.324], [4.804, 1.513, 10.413], [1.114, 0.074, 5.861], [10.056, 5.0, 5.553], [2.691, 8.866, 8.114], [0.391, 0.531, 7.229], [1.12, 4.741, 11.877], [1.764, 5.293, 15.759], [0.072, 7.45, 7.528], [1.223, 1.496, 5.08], [10.395, 5.952, 9.764], [2.672, 2.196, 11.851], [8.544, 4.627, 5.049], [2.769, 9.711, 9.504], [0.797, 4.043, 5.073], [3.532, 2.386, 14.727], [3.434, 2.932, 5.364], [6.75, 10.222, 9.572], [5.918, 7.465, 6.842], [4.088, 4.281, 7.463], [10.306, 6.548, 5.071], [0.948, 8.562, 15.661], [8.363, 1.619, 7.414], [0.286, 5.98, 8.209], [9.658, 1.268, 9.522], [2.669, 10.062, 5.914], [8.095, 4.724, 11.17], [9.507, 0.617, 8.037], [7.537, 9.067, 8.669], [5.611, 6.534, 8.134], [2.092, 7.518, 5.901], [8.942, 9.605, 8.141], [4.738, 3.371, 6.267], [8.021, 1.163, 11.608], [1.647, 9.158, 10.504], [7.131, 2.637, 7.804], [1.788, 3.089, 7.326], [0.743, 7.276, 11.972], [5.706, 2.26, 7.037], [6.842, 6.506, 5.905], [1.124, 2.898, 14.16], [4.274, 9.464, 10.055], [0.693, 8.889, 11.778], [5.429, 5.4, 12.158], [4.267, 4.316, 12.486], [5.619, 6.209, 13.553], [1.306, 9.592, 13.136], [5.752, 10.157, 12.1], [2.536, 0.831, 9.446], [3.243, 2.019, 10.334], [0.115, 5.931, 11.391], [1.808, 2.898, 5.689], [3.081, 8.616, 6.549], [8.771, 9.907, 16.601], [2.012, 9.025, 23.947], [0.502, 9.13, 18.062], [5.513, 9.023, 23.943], [6.834, 3.081, 19.148], [0.422, 8.648, 19.956], [4.133, 2.792, 18.818], [3.763, 2.625, 23.509], [5.778, 2.834, 16.712], [3.509, 1.096, 19.729], [5.48, 0.354, 20.202], [2.275, 5.315, 20.285], [3.766, 4.095, 22.118], [7.265, 4.093, 22.128], [1.86, 1.78, 15.952], [2.021, 6.582, 23.892], [7.343, 4.004, 14.71], [0.262, 4.098, 22.131], [7.262, 2.621, 23.514], [1.994, 3.909, 16.668], [7.118, 8.027, 17.808], [9.012, 6.581, 23.899], [3.822, 6.642, 19.821], [0.38, 1.671, 19.773], [2.234, 7.858, 19.314], [9.043, 2.506, 20.019], [2.09, 2.541, 20.347], [2.016, 3.773, 23.939], [7.267, 1.368, 21.928], [5.542, 9.426, 18.283], [3.771, 6.623, 21.933], [0.255, 1.372, 21.933], [3.637, 10.096, 18.394], [5.515, 5.212, 22.416], [0.26, 9.343, 22.134], [7.266, 6.621, 21.937], [8.673, 5.38, 20.316], [3.761, 9.343, 22.127], [9.011, 3.772, 23.947], [8.822, 4.132, 18.796], [2.281, 3.918, 18.808], [3.764, 7.874, 23.52], [2.396, 8.572, 17.166], [0.262, 7.876, 23.527], [9.013, 5.213, 22.423], [1.707, 10.459, 20.311], [5.514, 1.329, 23.879], [7.263, 7.873, 23.523], [3.762, 1.368, 21.928], [9.258, 0.045, 20.247], [7.265, 9.34, 22.129], [5.514, 6.579, 23.893], [8.902, 4.91, 15.72], [0.261, 2.625, 23.517], [4.437, 7.959, 17.229], [5.514, 10.457, 22.41], [0.265, 6.624, 21.942], [9.011, 9.024, 23.951], [2.011, 10.46, 22.416], [5.51, 3.771, 23.94], [7.234, 6.791, 19.714], [0.288, 3.692, 18.887], [7.054, 0.449, 18.151], [9.154, 7.837, 19.48], [2.011, 1.333, 23.884], [9.011, 10.46, 22.417], [7.443, 1.299, 19.888], [2.016, 5.214, 22.417], [2.091, 6.578, 16.688], [9.009, 1.33, 23.89], [6.664, 8.97, 14.236], [7.044, 5.366, 18.179], [5.272, 5.285, 16.183], [8.382, 1.007, 14.365], [6.763, 4.446, 12.046], [8.009, 9.919, 12.814], [5.692, 10.177, 16.232], [1.606, 1.593, 17.999], [5.786, 7.311, 15.45], [9.472, 9.061, 14.157], [5.523, 4.165, 18.113], [0.232, 5.292, 15.152], [2.223, 3.716, 13.032], [0.454, 0.62, 15.204], [4.537, 10.406, 14.382], [8.73, 3.204, 16.864], [5.566, 5.444, 20.276], [4.1, 8.423, 14.57], [7.535, 1.189, 16.117], [3.914, 5.244, 18.33], [5.482, 8.0, 19.813], [9.09, 5.755, 11.949], [2.741, 5.068, 14.44], [9.671, 9.353, 11.504], [5.919, 1.522, 14.285], [5.364, 6.33, 10.812], [9.467, 5.878, 17.478], [9.227, 8.018, 17.026], [5.319, 3.652, 14.681], [7.936, 6.724, 15.524]]}, "structure_after_r2SCAN": {"cell_angstrom": [10.5, 10.5, 29.0], "elements": "O Si O Si O O Si Si O Si O Si O O O O Si O O O O Si Si O O O Si O O O O O Si O O O O Si O O O O Si O O Si Si Si O O O Si O O Si O O O O O O Si Si O O O O O Si Si Si Si O O O O O Hf O Hf O Hf O O O O Hf O O O Hf O O O Hf Hf O O O O O Hf O O O Hf O O O O O Hf Hf Hf Hf Hf Hf O O Hf O O O O Hf Hf O Hf O O Hf O Hf O O O O Hf Hf Hf O O O O O O O Pa O O Pa O Nb O Nb O Pa O O O Pa O O O O O O O O Pa Pa O", "tags": "1100011110000011101010000110011010101000100101000000110010011111111111001212111211112212122112111112212212221221121221222122121222221111221212111111111111111111111111111111", "positions_angstrom": [[2.952, 10.447, 15.716], [8.472, 2.024, 10.334], [5.775, 4.204, 5.31], [0.482, 7.724, 5.953], [7.397, 4.171, 7.32], [2.958, 3.475, 9.621], [5.424, 0.011, 10.496], [0.469, 9.634, 14.44], [9.031, 3.427, 10.917], [7.151, 4.893, 5.873], [1.87, 5.605, 8.188], [2.647, 4.184, 8.199], [4.549, 8.046, 6.211], [10.038, 4.964, 7.184], [7.195, 2.507, 9.411], [7.517, 5.296, 9.755], [6.432, 6.468, 9.543], [0.224, 9.252, 5.408], [7.418, 7.775, 9.63], [6.677, 8.81, 7.324], [4.805, 1.52, 10.355], [1.114, 0.074, 5.861], [10.056, 5.0, 5.553], [2.691, 8.866, 8.114], [0.391, 0.531, 7.229], [1.128, 4.723, 11.799], [1.814, 5.272, 15.582], [0.072, 7.45, 7.528], [1.223, 1.496, 5.08], [10.36, 5.949, 9.752], [2.637, 2.116, 11.776], [8.544, 4.627, 5.049], [2.763, 9.722, 9.474], [0.797, 4.043, 5.073], [3.604, 2.292, 14.554], [3.434, 2.932, 5.364], [6.74, 10.226, 9.547], [5.918, 7.465, 6.842], [4.088, 4.281, 7.463], [10.306, 6.548, 5.071], [0.984, 8.518, 15.48], [8.363, 1.619, 7.414], [0.286, 5.98, 8.209], [9.665, 1.274, 9.517], [2.669, 10.062, 5.914], [8.096, 4.711, 11.156], [9.507, 0.617, 8.037], [7.537, 9.067, 8.669], [5.611, 6.534, 8.134], [2.092, 7.518, 5.901], [8.942, 9.605, 8.141], [4.738, 3.371, 6.267], [7.99, 1.137, 11.566], [1.622, 9.153, 10.431], [7.131, 2.637, 7.804], [1.788, 3.089, 7.326], [0.734, 7.274, 11.938], [5.706, 2.26, 7.037], [6.842, 6.506, 5.905], [1.138, 2.856, 14.058], [4.259, 9.469, 10.041], [0.667, 8.877, 11.687], [5.393, 5.374, 12.084], [4.268, 4.236, 12.338], [5.569, 6.109, 13.518], [1.288, 9.638, 13.004], [5.738, 10.16, 12.047], [2.541, 0.835, 9.368], [3.238, 2.006, 10.276], [0.113, 5.918, 11.369], [1.808, 2.898, 5.689], [3.081, 8.616, 6.549], [8.802, 9.907, 16.435], [2.09, 9.042, 23.706], [0.581, 9.13, 17.83], [5.59, 9.04, 23.701], [6.918, 3.066, 18.911], [0.476, 8.684, 19.727], [4.208, 2.797, 18.602], [3.841, 2.643, 23.268], [5.841, 2.804, 16.526], [3.563, 1.107, 19.498], [5.552, 0.352, 19.962], [2.362, 5.347, 20.049], [3.843, 4.112, 21.877], [7.342, 4.111, 21.886], [1.913, 1.763, 15.793], [2.099, 6.599, 23.65], [7.418, 3.846, 14.543], [0.34, 4.115, 21.889], [7.339, 2.638, 23.272], [2.032, 3.89, 16.486], [7.143, 7.993, 17.495], [9.089, 6.598, 23.657], [3.896, 6.675, 19.562], [0.454, 1.69, 19.567], [2.288, 7.878, 19.129], [9.114, 2.515, 19.811], [2.167, 2.557, 20.141], [2.094, 3.791, 23.697], [7.344, 1.386, 21.686], [5.612, 9.434, 18.139], [3.848, 6.64, 21.691], [0.332, 1.389, 21.691], [3.714, 10.082, 18.186], [5.593, 5.23, 22.174], [0.338, 9.361, 21.892], [7.343, 6.639, 21.695], [8.77, 5.405, 20.073], [3.839, 9.36, 21.885], [9.088, 3.79, 23.705], [8.912, 4.131, 18.575], [2.357, 3.931, 18.616], [3.841, 7.892, 23.278], [2.466, 8.563, 16.969], [0.34, 7.894, 23.285], [9.09, 5.231, 22.181], [1.772, 10.466, 20.075], [5.591, 1.347, 23.638], [7.34, 7.891, 23.282], [3.839, 1.386, 21.686], [9.348, 0.035, 20.007], [7.342, 9.358, 21.887], [5.592, 6.596, 23.651], [8.968, 4.88, 15.484], [0.338, 2.643, 23.276], [4.485, 7.868, 17.177], [5.591, 10.474, 22.168], [0.342, 6.641, 21.7], [9.088, 9.042, 23.71], [2.088, 10.478, 22.174], [5.588, 3.788, 23.698], [7.31, 6.776, 19.484], [0.366, 3.678, 18.669], [7.127, 0.427, 17.95], [9.21, 7.848, 19.136], [2.088, 1.351, 23.642], [9.088, 10.478, 22.175], [7.523, 1.313, 19.667], [2.093, 5.231, 22.175], [2.136, 6.547, 16.513], [9.086, 1.348, 23.648], [6.68, 8.906, 14.102], [7.129, 5.355, 17.954], [5.37, 5.203, 16.019], [8.452, 0.904, 14.211], [6.742, 4.431, 11.999], [8.025, 9.876, 12.725], [5.723, 10.128, 16.071], [1.739, 1.588, 17.823], [5.852, 7.287, 15.393], [9.5, 9.024, 14.045], [5.591, 4.176, 17.908], [0.299, 5.283, 14.925], [2.238, 3.668, 12.919], [0.478, 0.596, 15.12], [4.587, 10.371, 14.291], [8.818, 3.144, 16.652], [5.638, 5.438, 20.012], [4.16, 8.379, 14.551], [7.62, 1.236, 15.977], [3.981, 5.246, 18.1], [5.609, 8.013, 19.648], [9.094, 5.724, 11.96], [2.815, 5.0, 14.292], [9.636, 9.315, 11.392], [6.004, 1.476, 14.247], [5.362, 6.345, 10.779], [9.524, 5.814, 17.226], [9.304, 8.017, 16.804], [5.386, 3.601, 14.496], [7.998, 6.675, 15.297]]}, "run_times": ["melt and quench of 2 cells with the learned potential PET-MAD, 64 runs (172 atoms): 2,257 to 5,533 s each on 4 vCPUs (AMD EPYC, Intel Xeon).", "r²SCAN relaxation, 128 runs (172 atoms): 308 to 2,374 s each on 16 vCPUs (AMD EPYC, Intel Xeon).", "HSE06 single point, 4 runs (172 atoms): 555 to 691 s each on 16 vCPUs (AMD EPYC)."]}